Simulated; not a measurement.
{"material": "amorphous Al₈₉Si₁₁ oxide", "nominal_atomic_percent": {"Al": 34.83, "O": 60.86, "Si": 4.31}, "how_its_cells_were_made": "The learned potential PET-MAD-S 1.6 cooled 6 melts of about 98 atoms (starting temperature 3200 to 3500 K) at 70 to 78 K/ps, with its pressure corrected to DFT's, to 45% of their starting temperature, and then to 300 K in a few ps. VASP, in r²SCAN+rVV10 without spin, then relaxed each glass's atoms and volume at 0 K. Springs kept the hot anions from pairing. So fast a quench leaves more disorder than a real glass has, and the composition may really crystallise or unmix.", "cell": "Number 3 of 6. One cell's values scatter about the glass's.", "atoms_in_the_cell": {"Al": 34, "O": 61, "Si": 5}, "structure": {"method": "A learned potential's quench, last relaxed in r²SCAN+rVV10 by our DFT code.", "cubic_cell_side_angstrom": 10.406, "positions_angstrom": {"Al": [[7.29, 1.28, 0.06], [10.3, 7.83, 2.32], [7.63, 2.77, 2.42], [1.39, 2.73, 3.37], [1.32, 3.64, 6.21], [4.1, 1.88, 0.03], [9.87, 7.22, 4.97], [4.35, 7.28, 8.48], [1.79, 1.18, 0.9], [8.69, 4.19, 5.37], [2.98, 7.52, 1.24], [8.16, 10.18, 8.08], [3.19, 10.39, 7.65], [7.16, 7.69, 8.6], [9.67, 0.43, 2.45], [9.4, 5.5, 8.38], [2.17, 8.49, 4.22], [5.31, 9.47, 9.8], [8.01, 5.91, 0.79], [8.4, 1.42, 5.2], [5.45, 6.86, 0.95], [4.76, 3.02, 2.97], [4.18, 9.82, 2.23], [1.3, 3.39, 9.17], [3.01, 1.13, 4.8], [7.2, 8.04, 3.25], [0.46, 0.59, 8.62], [0.38, 8.89, 10.29], [6.15, 3.71, 5.65], [8.81, 2.68, 7.84], [0.34, 0.01, 5.65], [3.94, 2.55, 7.69], [9.9, 8.16, 7.52], [1.82, 6.45, 8.9]], "O": [[4.1, 6.32, 1.83], [5.59, 0.74, 0.03], [7.67, 2.82, 6.26], [9.65, 6.28, 1.68], [2.03, 5.07, 5.5], [9.28, 0.79, 6.73], [6.26, 9.52, 2.81], [4.65, 5.8, 5.46], [8.41, 4.16, 8.65], [4.88, 3.25, 9.3], [6.97, 2.92, 0.59], [1.85, 10.18, 4.65], [3.15, 6.96, 9.87], [8.9, 8.02, 3.61], [3.1, 6.27, 7.59], [1.34, 2.23, 5.1], [0.77, 1.42, 2.29], [6.9, 0.51, 5.08], [3.17, 2.51, 3.54], [1.22, 7.77, 1.0], [9.99, 3.73, 6.52], [9.69, 9.7, 8.91], [5.92, 3.86, 3.92], [4.58, 3.33, 1.26], [2.26, 3.3, 7.68], [0.71, 7.79, 8.79], [2.19, 2.69, 0.1], [4.38, 0.21, 3.92], [1.28, 0.03, 10.11], [3.73, 1.1, 6.4], [6.47, 7.57, 4.73], [8.57, 2.85, 4.0], [2.92, 7.69, 5.54], [8.15, 8.52, 7.34], [7.16, 5.22, 5.83], [4.55, 8.76, 0.86], [4.84, 3.46, 6.61], [6.29, 5.3, 0.33], [5.69, 7.44, 9.65], [3.56, 1.21, 8.85], [4.16, 9.09, 8.36], [8.38, 1.25, 1.58], [9.71, 6.47, 6.87], [8.36, 4.39, 1.97], [3.42, 0.78, 1.35], [10.41, 8.69, 5.92], [8.42, 6.65, 9.5], [2.97, 8.66, 2.7], [0.7, 5.08, 9.07], [7.04, 7.15, 1.73], [7.0, 9.43, 9.25], [1.43, 0.06, 7.28], [9.85, 9.36, 1.47], [0.62, 4.14, 2.73], [9.59, 0.42, 4.23], [9.4, 5.47, 4.29], [10.4, 2.25, 8.8], [7.87, 1.4, 8.79], [6.09, 1.71, 2.82], [5.89, 7.03, 7.34], [0.84, 7.42, 3.77]], "Si": [[5.7, 3.83, 0.15], [3.13, 6.15, 5.92], [6.01, 0.39, 3.79], [6.08, 6.48, 5.8], [9.7, 5.0, 2.73]]}}, "density": {"method": "The volume that VASP's r²SCAN+rVV10 gave after the learned potential's quench.", "known_error": "It was 4% from the measured density (root mean square) in 45 oxide glasses and dense films.", "g_per_cm3": 3.0}, "thermal_conductivity": {"method": "Calculated by the harmonic theory of Allen and Feldman, in r²SCAN+rVV10 without spin, by our plane-wave PAW DFT code. That relaxed the cell's atoms again at its volume, to 0.003 eV/Å, and found its force constants by perturbation theory, at 500 eV and Γ. They were interpolated to 4×4×4 wavevectors, with the long-ranged forces of the Born charges. A mode's diffusivity sums its couplings to the others by the heat flux, and we gave that sum's delta function a Gaussian's standard deviation of 1.5 meV, which is four spacings of the lower half of the modes. The modes have Bose–Einstein statistics, and the structure is frozen at every temperature. Anharmonicity, the long free paths of sound waves, any electrons' heat and a film's interfaces are left out.", "known_error": "It usually reads low, and it failed its check on films. For about 55 bulk oxide glasses at room temperature, it gave a median 0.8 of the measured value, and 0.65 to 1.1 for eight in ten. About a quarter of those were measured as diffusivities, which we multiplied by our own heat capacities. For 19 oxide and nitride films the median was 0.8 too, but that range was 0.5 to 1.6, and it predicted the changes between one laboratory's films no better than assuming none. In–Zn and In–Ga–Zn oxides read 0.45 to 0.75, and no oxide of Hf or Zr could be checked. Other temperatures are nearly unchecked, and the cold values can be much lower still, as Si₃N₄'s was at 100 K.", "at_300_k_w_per_m_k": 1.39, "along_x_y_and_z_at_300_k_w_per_m_k": [1.4, 1.37, 1.39], "by_temperature_w_per_m_k": {"100 K": 0.54, "150 K": 0.848, "200 K": 1.08, "250 K": 1.26, "300 K": 1.39, "400 K": 1.55, "500 K": 1.64, "600 K": 1.7}}, "dielectric_response": {"method": "Perturbation theory in r²SCAN+rVV10 by our DFT code, on a shifted 2×2×2 mesh, with the ions' part from the harmonic modes at Γ. One soft mode can dominate that part in a cell.", "known_error": "These weren't themselves checked against measurements. In 356 oxide cells both constants were a median 2% above those of a method in VASP, whose static constant erred by about 25% against measured oxides. That one was 1.6 to 1.8 times too high for five of nine films with much La or Zr, and only 0.4 to 0.6 of the four highest measured constants, those of Nb₂O₅, SrTa₂O₆, LaLuO₃ and a bismuth borate.", "electronic_dielectric_constant": 2.7, "static_dielectric_constant": 7.6, "mean_born_charges_e": {"Al": 2.75, "O": -1.79, "Si": 3.16}}, "run_times": ["r²SCAN+rVV10 relaxation, perturbation theory with a field and Allen–Feldman sums in our DFT code (100 atoms): 259 s on 16 vCPUs (AMD EPYC)."]}